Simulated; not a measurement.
{"formula": "ZnBrCl", "space_group": "Cmc2_1", "property": "orbital make-up of the electronic states", "method": {"name": "r²SCAN+rVV10, with Löwdin's projections of the states", "program": "our DFT code", "known_error": "In our tests on 61 crystals, our DFT code and VASP agreed within 0.05 eV on a centre and 1 point on a share nine times in ten, but another choice of orbitals often changes a share by 10 to 60% of itself, and typically moves a centre by 0.1 eV, or by 0.3 for an early metal's d and 0.7 for a metal's p."}, "notes": ["Our DFT code projects the states on free atoms' orbitals, made orthogonal by Löwdin's method, and our own script averages over energy, so counts and shares are approximate.", "A shell's centre is the mean energy of the middle 80% of its filled states, over all its element's atoms, and its marks are the means around their 10% and 90% points. Its count includes its share of the bonds, so a formally empty shell has one too.", "In our tests against measurement (in arXiv:1505.05245 and arXiv:2007.11150), r²SCAN put the d states of Zn and Cd 1.6 to 3.2 eV too high.", "Energies are from the valence-band top, and states are counted down to −17 eV. A shell may have gaps between its marks, so its centre is a mean and needn't be a level. Weight in a distant band can pull a mark far out, and the centre too.", "The shares of the highest filled and the lowest empty state are means over any states that are degenerate with them. Those within 0.3 eV can differ, since a flatter band nearby can outweigh that state.", "These states are calculated without spin–orbit coupling, which would split Br 4p.", "The remaining notes are on the crystal's structure and ground state.", "The gap of a halide in r²SCAN+rVV10 is typically 25 to 35% too narrow, by our tests."], "caution": "Some of these results are doubtful; see the notes after them.", "values": {"filled_shells": {"Zn 3d": {"electrons_per_atom": 10.0, "centre_eV": -5.28, "lower_mark_eV": -5.6, "upper_mark_eV": -4.2}, "Br 4p": {"electrons_per_atom": 5.6, "centre_eV": -1.32, "lower_mark_eV": -3.9, "upper_mark_eV": -0.3}, "Cl 3p": {"electrons_per_atom": 5.7, "centre_eV": -1.96, "lower_mark_eV": -4.7, "upper_mark_eV": -0.6}}, "shares_within_0.3_eV_of_the_valence_band_top_percent": {"Br 4p": 69, "Cl 3p": 26, "Zn 3d": 5, "the rest": 1}, "shares_within_0.3_eV_of_the_conduction_band_bottom_percent": {"Br 4p": 12, "Cl 3p": 7, "the rest": 81}, "shares_of_the_highest_filled_state_percent": {"Br 4p": 69, "Cl 3p": 25, "Zn 3d": 5}, "shares_of_the_lowest_empty_state_percent": {"Br 4p": 11, "Cl 3p": 6, "the rest": 83}}, "structure": {"cell": {"a": 3.799, "b": 14.232, "c": 5.986}, "sites": [["Zn", "4a", 0, 0.0815, 0], ["Br", "4a", 0, 0.3278, 0.3805], ["Cl", "4a", 0, 0.0697, 0.3811]], "relaxed_in": "r²SCAN+rVV10", "starting_structure": "a calculated one from the Alexandria database"}, "ground_state": {"method": "r²SCAN+rVV10", "program": "our DFT code", "energy_above_hull_meV_per_atom": 3, "magnetic_order": "none"}, "notes_on_the_results": {"notes": ["The rest of the states lies in shells that aren't named, such as most elements' outer s, or in no orbital, as between the atoms. At the conduction-band bottom it is so large that the named shells are a poor description. Most metals' empty p shells aren't projected on, so their neighbours' counts and shares take in part of that weight.", "The remaining notes are on the crystal's structure and ground state.", "The crystal's relaxation began in space group P2_1 with 6 atoms in the primitive cell, and ended within 0.03 Å of the higher symmetry of space group Cmc2_1.", "Learned potentials relaxed some other structures of this formula and put them higher, and DFT didn't calculate them, so one may still be lower."]}, "run_times": {"this_property": ["Our DFT code, r²SCAN+rVV10 single point with density of states (6 atoms, 140 k-points, 1,200-point k-mesh for the density of states): 15 s on 16 vCPUs (AMD EPYC)."]}}